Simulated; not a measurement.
{"formula": "RaZn(CO3)F2", "space_group": "P6_3/m", "property": "relaxed structure and formation energy", "method": {"name": "r²SCAN", "program": "dft", "known_error": "On oxides and halides in our tests, it missed measured formation enthalpies by 0.07 eV per atom and volumes by 1% on average."}, "notes": ["A learned potential took the relaxation's first steps, and DFT finished it. No distortion of lower symmetry was looked for, except any that an order of spins or orbitals brings, so the crystal may be unstable against one.", "The values with spin–orbit coupling rest on a further run, with no atom moved. All the others leave it out.", "The hull is built from a list of measured and predicted phases of these elements, in the same method. Most of those were relaxed by a learned potential and then loosely by DFT, which in a few left the potential's cell as it was.", "Our list of phases has no other structure of this formula, so none was compared.", "Nearly all the compounds of Ra from which the hull is built are copies of like elements' compounds, so a missing competing phase is likelier than usual.", "Radium has no stable isotope, so this crystal is radioactive.", "The gap in r²SCAN is typically 20 to 30% too narrow, by our tests."], "structure": {"cell": {"a": 4.907, "c": 10.123}, "sites": [["Ra", "2b", 0, 0, 0], ["Zn", "2c", "1/3", "2/3", 0.25], ["C", "2d", "2/3", "1/3", 0.25], ["O", "6h", 0.3829, 0.1015, 0.25], ["F", "4f", "1/3", "2/3", 0.0513]], "relaxed_in": "r²SCAN", "before_relaxation": {"source": "a guess, made by putting other elements into another crystal's structure, with its cell estimated from like compounds, by learned potentials and a fit to DFT's volumes", "space_group": "P6_3/m", "cell": {"a": 4.93, "c": 10.155}, "sites": [["Ra", "2b", 0, 0, 0], ["Zn", "2c", "1/3", "2/3", 0.25], ["C", "2d", "2/3", "1/3", 0.25], ["O", "6h", 0.3851, 0.0996, 0.25], ["F", "4f", "1/3", "2/3", 0.0488]]}}, "values": {"formation_energy_eV_per_atom": -2.55, "energy_above_hull_meV_per_atom": 0, "cohesive_energy_eV_per_atom": 5.15, "band_gap_eV": 5.48, "gap_is_direct": true, "least_direct_gap_eV": 5.48, "density_g_per_cm3": 6.13, "volume_Å3_per_atom": 13.19, "magnetic_order": "none", "formation_energy_with_spin_orbit_eV_per_atom": -2.548, "band_gap_with_spin_orbit_eV": 5.48, "least_direct_gap_with_spin_orbit_eV": 5.48, "dimensions_of_bonding": 3, "is_polar": false, "nearest_neighbours_Å": {"C–O": 1.28, "Zn–F": 2.01, "Ra–F": 2.88}, "neighbours": {"Ra": "6 F at 2.88 Å and 6 O at 3.04 Å", "Zn": "2 F at 2.01 Å and 3 O at 2.02 Å [ZnF₂O₃ trigonal bipyramid]", "C": "3 O at 1.28 Å", "O": "1 C at 1.28 Å, 1 Zn at 2.02 Å (C–O–Zn 116°) and 2 Ra at 3.04 Å", "F": "1 Zn at 2.01 Å and 3 Ra at 2.88 Å"}, "shortest_distances_of_other_pairs_Å": {"Ra–Zn": 3.8}, "lowest_mixture_of_other_formulas": [{"formula": "ZnCO3", "space_group": "R-3c", "share_of_atoms": 0.625, "formation_energy_eV_per_atom": -1.574, "structure_is_from": "the Materials Project"}, {"formula": "RaF2", "space_group": "Fm-3m", "share_of_atoms": 0.375, "formation_energy_eV_per_atom": -4.072}], "energy_above_that_mixture_meV_per_atom": -40}, "notes_on_the_results": {"notes": ["Through its 6 O and 6 F, Ra shares faces with 2 Ra, edges with 6 Ra and 6 Zn, and corners with 6 C. Through its 3 O and 2 F, Zn shares edges with 6 Ra, and corners with 3 C. Through its 3 O, C shares corners with 6 Ra and 3 Zn.", "The formation energy is relative to bcc Ra, hcp Zn, graphite, O₂ molecules and F₂ molecules.", "The relaxed crystal is itself among the listed phases, one built by analogy with a form of BaZnCO₃F₂.", "No moments survive from a start with parallel spins.", "The band gap is direct, at Γ."]}, "run_times": {"relaxation_and_ground_state": ["The learned potential PET-MAD, first guess at the structure, which DFT may not use (16 atoms): 10 s on 4 vCPUs (Intel Xeon).", "r²SCAN single point, 3 runs (16 atoms): from 4 s (32 k-points) to 27 s (256 k-points) on 4 vCPUs, summing to 45 s.", "r²SCAN relaxation (16 atoms, 75 k-points, 7 steps): 27 s on 4 vCPUs (AMD EPYC).", "r²SCAN single point with band energies, 2 runs (16 atoms, 75 k-points): 8 s (bands at 24 k-points) and 12 s (bands at 54 k-points) on 4 vCPUs (AMD EPYC).", "r²SCAN+SOC single point with band energies (16 atoms, 32 k-points, bands at 8 k-points): 28 s on 16 vCPUs (Intel Xeon).", "Together these used 14 vCPU-minutes."]}}